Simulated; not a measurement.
{"formula": "EuMnO3", "space_group": "Pnma", "property": "a calculation that gave no result", "of": "relaxed structure and ground state", "method": {"name": "vdW-DF3-opt2", "program": "VASP 6.6.1", "in_general": "The crystal is relaxed with density functional theory in VASP, a plane-wave PAW code, using vdW-DF3-opt2, a nonlocal van der Waals functional, with spin. DFT starts from a learned potential's guess (PET-MAD or PET-OMat) where that lies near the starting structure, and from the starting structure too where the guess goes far. A few collinear magnetic orders are tried wherever a moment survives, and the relaxation keeps the starting symmetry unless such an order lowers it. All this is at 0 K, for perfectly ordered crystals, without zero-point energy, spin–orbit coupling or a Hubbard U. VASP gives the energies, forces and stresses, and our own optimiser moves the atoms and the cell, with the stress corrected for the finite cutoff."}, "notes": ["Its times may leave out other runs that it had begun."], "structure": {"relaxed_in": null, "starting_structure": "a measured one from the Crystallography Open Database", "before_relaxation": {"space_group": "Pnma", "cell": {"a": 5.866, "b": 7.448, "c": 5.34}, "sites": [["Eu", "4c", 0.0759, 0.25, 0.4841], ["Mn", "4a", 0, 0, 0], ["O", "4c", 0.47, 0.25, 0.6], ["O", "8d", 0.1746, 0.5487, 0.7065]]}}, "notes_on_the_results": {"notes": ["The electrons did not reach self-consistency."]}, "run_times": {"this_calculation": ["VASP, vdW-DF3-opt2 single point, 31 runs (spin-polarised): from 3.0 min (20 atoms, 24 k-points, light settings) to 78 min (20 atoms, 72 k-points, light settings) on 32 vCPUs, summing to 9.4 h.", "The learned potential PET-OMat, finite-difference Hessian to precondition DFT's relaxation, 7 runs (20 atoms): 9 to 14 s each on 4 vCPUs, summing to 83 s.", "VASP, vdW-DF3-opt2 relaxation, 6 runs (20 atoms, spin-polarised): from 8.9 min (36 k-points, 3 steps) to 43 min (96 k-points, 5 steps) on 32 vCPUs, summing to 2.5 h.", "VASP, vdW-DF3-opt2 single point, with its SCF unconverged, 26 runs (spin-polarised): from 54 min (20 atoms, 72 k-points, light settings) to 5.5 h (40 atoms, 32 k-points, light settings) on 32 vCPUs, summing to 48 h.", "VASP, check of an input that wasn't run, unfinished, 15 runs: 1 to 4 s each on 32 vCPUs, summing to 32 s.", "VASP, vdW-DF3-opt2 relaxation, with its SCF unconverged, 2 runs (20 atoms, 96 k-points, spin-polarised): 2.0 to 2.4 h each on 32 vCPUs.", "Together these used 2053 vCPU-hours."]}}